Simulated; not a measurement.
{"formula": "ZnWO3F2", "space_group": "Cmcm", "property": "band gap", "method": {"name": "HSE06, without phonons or spin–orbit coupling, but for the values that name the coupling", "program": "dft"}, "notes": ["The change that spin–orbit coupling makes to the gap is from HSE06 made self-consistent with it.", "Coordinates of k are in the reciprocal axes of the conventional cell."], "structure": {"cell": {"a": 3.655, "b": 10.042, "c": 9.627}, "sites": [["Zn", "4a", 0, 0, 0], ["W", "4c", 0, 0.2686, 0.25], ["O", "4c", 0, 0.8136, 0.25], ["O", "8f", 0, 0.157, 0.11], ["F", "8f", 0, 0.4296, 0.1095]], "relaxed_in": "r²SCAN", "starting_structure": "a calculated one from the Open Quantum Materials Database"}, "values": {"band_gap_eV": 5.06, "gap_type": "indirect", "valence_top_at": "zone-boundary point k = (0.5, 0.5, 0)", "conduction_bottom_at": "zone-boundary point k = (0, 1, 0)", "least_direct_gap_eV": 5.19, "least_direct_gap_at": "zone-boundary point k = (0, 1, 0)", "band_gap_with_spin_orbit_eV": 5.05, "least_direct_gap_with_spin_orbit_eV": 5.16}, "ground_state": {"method": "r²SCAN", "program": "dft", "energy_above_hull_meV_per_atom": 14, "band_gap_eV": 3.9, "band_gap_with_spin_orbit_eV": 3.87, "magnetic_order": "none"}, "notes_on_the_results": {"notes": ["The remaining notes are on the crystal's structure and ground state.", "The crystal's relaxation began in space group P2_1/m with 14 atoms in the primitive cell, and ended within 0.03 Å of the higher symmetry of space group Cmcm."], "on_the_method": {"known_error": "In our tests on 35 oxides of early transition metals to which it gave over 4 eV, HSE06's gap was always wider than the measured one, mostly an edge of absorption, by 1.0 eV on average."}}, "run_times": {"this_property": ["HSE06 single point with band energies (14 atoms, 30 k-points, bands at 10 k-points): 14 s on 16 vCPUs (AMD EPYC).", "HSE06 single point (14 atoms, 24 k-points): 12 s on 16 vCPUs (AMD EPYC).", "HSE06+SOC single point (14 atoms, 24 k-points): 77 s on 16 vCPUs (AMD EPYC).", "Together these used 27 vCPU-minutes."]}}